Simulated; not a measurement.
{"step": "Si• + NH₃ → Si–NH₂ + H", "site": "a dangling bond on Si, backed by three Si", "place": "0.8 Å into the Si₀.₇₅Ge₀.₂₅ from interface 2, strained Si₀.₇₅Ge₀.₂₅(001) under SiO₂", "stack": "SiO₂ on strained Si₀.₇₅Ge₀.₂₅(001)", "series": ["a molecule that passivates one dangling bond and frees an H atom (at H110, a dangling bond on Si, backed by three Si) in a stack of SiO₂ on strained Si₀.₇₅Ge₀.₂₅(001), by the molecule", "the step X• + NH₃ → X–NH₂ + H (X is the site's own atom), at the dangling bonds in a stack of SiO₂ on strained Si₀.₇₅Ge₀.₂₅(001)", "X• + NH₃ → X–NH₂ + H (X is the site's own atom), at the dangling bond that H110 leaves in a stack of SiO₂ on Si(001) (model 3), and in stacks of the same bonding, by the channel's share of Ge"], "model": "The clean cell has 208 atoms and is 10.9 × 10.9 Å in the plane. It repeats 18 Å of Si₀.₇₅Ge₀.₂₅ and 12 Å of amorphous SiO₂, with no vacuum. In the plane the Si₀.₇₅Ge₀.₂₅ has r²SCAN's lattice constant of Si (a = 5.444 Å). The alloy is ordered, but its atoms that bond to the film's anions are all Si, and so are those that bear H. Its band edges are those of a 16-atom cell of another order, which in r²SCAN lay within 0.06 eV (about 10% of the gap) of the mean of six random 64-atom ones. The film is one small, fully bonded network of about 2.2 g/cm³, which stands in for the glass. The channel's atoms with one, two and three bonds to O number 2, 5 and 2 at interface 1, and 2, 5 and 0 at interface 2. The cell has the bonds of a model of SiO₂ on Si(001). That is one of 48 networks that were annealed by switching bonds under a model of springs, with six H atoms on chosen sorts of site. The learned potential PET-MAD relaxed the lowest, and r²SCAN chose among eight for a low energy, a clean gap, a small field in the channel and a usual density. The cell was aged until 47 anneals and pushes with PET-MAD proposed nothing that r²SCAN put 0.01 eV lower. r²SCAN then relaxed its atoms and its period. A real interface has many local structures, and this is only one. The disorder of so small a cell leaves a built-in field of about 0.5 V/nm in the film, in HSE06, which shifts its levels with depth. The alloy's order has two planes of pure Si and two of half Ge in turn, which a trend with depth will follow. The three planes beside interface 2 have no Ge.", "method": "Plane-wave PAW DFT in our DFT code, with waves that fade out about a cutoff of 510 eV and end at 561, the one k-point (¼, ¼, ¼) and 0.01 eV of Gaussian smearing. A model of springs sketched routes for this step, with its possible partners and the sides from which they meet. PET-MAD and another learned potential followed those, and proposed 7 routes. The meta-GGA r²SCAN took a single point at each one's top, and relaxed the ends of each, with all atoms free in a fixed lattice. It ran a climbing-image nudged elastic band of five inner images on 2 of them, and the one with about the lowest top is given, with a preference for the named bonds and for low ends. The screened hybrid HSE06 then relaxed that route's ends and band again. The values in the double range-separated hybrid HISS and the long-range corrected hybrid LC-ωPBE are single points on HSE06's structures. The values in r²SCAN+rVV10 and the GGA RPBE are single points on r²SCAN's structures. The periodic images of each stage's fitted dipole are removed by this study's own model of layered dielectrics. Every functional's start, top and end were solved with a search for lower electronic states. This is one step at one site of one model, and another mechanism can be lower. The energies have no vibrations, tunnelling or temperature.", "known_errors": "Against 10 measured activation energies of H₂'s reaction with dangling bonds and of the H's loss, with zero-point terms, HSE06 was 0.35 eV off on average (16% of their size). That missed our marks, but beat predicting no change between like cases. The others' mean misses were: HISS 0.36 eV (17%), r²SCAN 0.39 eV (18%). At the Si and Ge of a channel, its barriers counted from H₂ in the gas were on average 0.33 eV too low (21%), and its energies to free an H atom 0.48 eV too high (18%). Some of the measured barriers count from H₂ dissolved in the oxide, which could move that first error by 0.1 eV (6%) either way. Those are all in Si, SiGe, SiC or SiO₂, and no other material's, passivant's or step's energy was checked. In 162 cases drawn at random, a wider search from another seed found a top over 0.1 eV lower in r²SCAN for 11, by up to 1.05 eV (65% of its barrier). In 124 cases, VASP's r²SCAN barrier on the same structures differed by 0.01 eV on average (0.9%). A site alone was relaxed once from the clean stack's structure, with no search for lower forms. ", "notes": ["In HSE06 and r²SCAN the step between the relaxed ends differs from its name, as Si7–N209 is bonded at both ends.", "In HSE06 the H that is given off ends bonded to Si15, and not as a free atom.", "In r²SCAN the H that is given off ends bonded to Si7 and Si15, and not as a free atom.", "In r²SCAN another route's end, with the products placed otherwise, lies 0.19 eV under this one's, so the barrier from there is that much higher.", "The two paths differ in whether Si7–H212 changes, so some of the functionals' spread may come from that.", "In r²SCAN, r²SCAN+rVV10 and RPBE the start has an electron in the stack's own bands, or on atoms further from the site. Its energy then may depend on this thin cell, so no barrier or reaction energy uses it."], "conventions": "The reaction energy is the end's less the start's. Each is this route's own local minimum, with the reactants or the products side by side, and their lowest form can lie well under it. Atoms keep their numbers in the clean stack, but for added ones and the site's own H, which follow those, and z runs across the layers. Each near atom is given in one periodic image, so a bond may cross the cell's edge. An IAO charge is an atom's charge in our DFT code's intrinsic atomic orbitals.", "bonds_in_HSE06": {"broken": ["Si7–Si15", "N209–H212"], "formed": ["Si15–H212"]}, "barrier_eV": {"HSE06": 1.8, "HISS": 1.87, "LC-ωPBE": 1.65}, "reverse_barrier_eV": {"HSE06": 0.75, "HISS": 0.92, "LC-ωPBE": 0.96, "r²SCAN": 0.76, "r²SCAN+rVV10": 0.75, "RPBE": 0.6}, "reaction_energy_eV": {"HSE06": 1.06, "HISS": 0.95, "LC-ωPBE": 0.69}, "eV over the neutral dangling bond alone and NH₃ in the gas": {"start": {"HSE06": -0.38, "HISS": -0.35, "LC-ωPBE": -0.01}, "top": {"HSE06": 1.42, "HISS": 1.53, "LC-ωPBE": 1.64, "r²SCAN": 1.16, "r²SCAN+rVV10": 0.92, "RPBE": 1.8}, "end": {"HSE06": 0.67, "HISS": 0.61, "LC-ωPBE": 0.68, "r²SCAN": 0.4, "r²SCAN+rVV10": 0.17, "RPBE": 1.2}}, "agreement_of_the_functionals": {"spread_of_the_barrier": "0.22 eV, or 12% of HSE06's barrier", "all_give_the_reaction_energy_one_sign": true}, "paths": {"HSE06": {"distance_along_it_angstrom": [0.0, 0.24, 1.31, 2.38, 3.37, 4.4, 5.51], "uncorrected_energy_eV": [0.0, 0.0, 0.1, 1.77, 1.24, 1.13, 1.02], "lengths_angstrom": {"Si7–Si15": [2.35, 2.35, 2.36, 2.49, 2.88, 3.01, 2.91], "Si7–N209": [1.9, 1.9, 1.9, 1.78, 1.7, 1.69, 1.7], "Si15–H212": [3.24, 3.26, 2.87, 1.75, 1.5, 1.51, 1.51], "N209–H212": [1.02, 1.02, 1.02, 1.53, 2.33, 2.49, 2.37]}}, "r²SCAN": {"distance_along_it_angstrom": [0.0, 0.91, 1.95, 2.83, 3.83, 4.72, 5.61], "uncorrected_energy_eV": [0.0, 0.11, 1.66, 1.22, 1.04, 0.95, 0.9], "lengths_angstrom": {"Si7–Si15": [2.35, 2.36, 2.47, 2.66, 3.01, 3.12, 3.1], "Si7–N209": [1.91, 1.9, 1.78, 1.71, 1.69, 1.69, 1.69], "Si7–H212": [2.5, 2.41, 2.02, 2.12, 1.78, 1.68, 1.71], "Si15–H212": [3.24, 2.88, 1.76, 1.52, 1.54, 1.59, 1.57], "N209–H212": [1.02, 1.02, 1.54, 2.31, 2.5, 2.54, 2.43]}}}, "hydrogen's_vibrations_in_r²SCAN": {"moving_atoms_with_all_others_held": ["H212"], "harmonic_modes_per_cm": {"start": [1043, 1191, 3347], "top": ["1066i", 764, 901], "end": [466, 847, 1706]}, "zero_point_energy_to_add_eV": {"barrier": {"H": -0.243, "D": -0.172}, "reverse_barrier": {"H": -0.084, "D": -0.059}, "reaction_energy": {"H": -0.159, "D": -0.112}}}, "rates": {"about": "Estimates as (kT/h) exp(−barrier/kT), with any zero-point term above, and with no entropy or tunnelling. They are for atoms that already lie as at that end, so the supply of a reactant isn't in them. A barrier under 0.15 eV has none, nor has a path with no top between its ends, or an end that is held or that lies over a dip. The isotope ratio is from the harmonic partition functions of the modes above. An error of 0.1 eV is a factor of 18 at 125 °C, and of 6 at 400 °C.", "forward at 125 °C": {"log10_per_second": {"HSE06": -6.8, "HISS": -7.7, "LC-ωPBE": -4.9}, "spread_in_decades": 2.8, "rate_over_that_with_D_for_every_moving_H": 7.4}, "forward at 400 °C": {"log10_per_second": {"HSE06": 1.5, "HISS": 1.0, "LC-ωPBE": 2.6}, "spread_in_decades": 1.6, "rate_over_that_with_D_for_every_moving_H": 3.1}, "reverse at 125 °C": {"log10_per_second": {"HSE06": 4.5, "HISS": 2.3, "LC-ωPBE": 1.8, "r²SCAN": 4.4, "r²SCAN+rVV10": 4.5, "RPBE": 6.4}, "spread_in_decades": 4.6, "rate_over_that_with_D_for_every_moving_H": 2.2}, "reverse at 400 °C": {"log10_per_second": {"HSE06": 8.2, "HISS": 6.9, "LC-ωPBE": 6.6, "r²SCAN": 8.1, "r²SCAN+rVV10": 8.2, "RPBE": 9.3}, "spread_in_decades": 2.7, "rate_over_that_with_D_for_every_moving_H": 1.7}}, "electrons_in_HSE06": {"gap of Si₀.₇₅Ge₀.₂₅, eV": 0.91, "start": {"iao_charges": {"N209": -0.69, "H210": 0.35, "H211": 0.33, "H212": 0.34, "Si7": 0.26}, "hirshfeld_spins": {"Si7": 0.09, "Si8": 0.06, "Si15": 0.04, "Si16": 0.04}, "localised orbitals over the valence edge of Si₀.₇₅Ge₀.₂₅": [{"eV": 0.94, "spin": "up", "filling": 1.0, "largest_shares": {"Si7": 0.08, "Si8": 0.05, "Si15": 0.04, "Si16": 0.04}}]}, "top": {"iao_charges": {"N209": -0.85, "H210": 0.32, "H211": 0.3, "H212": 0.13, "Si7": 0.36}, "hirshfeld_spins": {"Si7": 0.21, "H212": 0.08, "Si15": 0.07, "Si4": 0.07}, "localised orbitals over the valence edge of Si₀.₇₅Ge₀.₂₅": [{"eV": 0.43, "spin": "up", "filling": 1.0, "largest_shares": {"Si7": 0.19, "H212": 0.1, "Si4": 0.07, "Si15": 0.06}}]}, "end": {"iao_charges": {"N209": -0.9, "H210": 0.33, "H211": 0.3, "H212": -0.08, "Si7": 0.44}, "hirshfeld_spins": {"Si7": 0.31, "Si8": 0.07, "Si16": 0.06, "Si15": 0.05}, "localised orbitals over the valence edge of Si₀.₇₅Ge₀.₂₅": [{"eV": 0.43, "spin": "up", "filling": 1.0, "largest_shares": {"Si7": 0.27, "Si8": 0.06, "Si16": 0.05, "H212": 0.05}}]}}, "ends_in_HSE06": {"start": [{"atom": "N209", "bonds_angstrom": {"H212": 1.017, "H211": 1.019, "H210": 1.025, "Si7": 1.905}, "bond_angles_degrees": [107.3, 107.6, 107.8, 108.0, 112.9, 113.1]}, {"atom": "H210", "bonds_angstrom": {"N209": 1.025}}, {"atom": "H211", "bonds_angstrom": {"N209": 1.019}}, {"atom": "H212", "bonds_angstrom": {"N209": 1.017}}, {"atom": "Si7", "bonds_angstrom": {"N209": 1.905, "Si15": 2.345, "Si16": 2.356, "Si8": 2.375}, "bond_angles_degrees": [92.1, 106.0, 112.0, 112.3, 114.2, 118.9]}], "end": [{"atom": "N209", "bonds_angstrom": {"H211": 1.004, "H210": 1.007, "Si7": 1.697}, "bond_angles_degrees": [113.0, 119.2, 127.8]}, {"atom": "H210", "bonds_angstrom": {"N209": 1.007}}, {"atom": "H211", "bonds_angstrom": {"N209": 1.004}}, {"atom": "H212", "bonds_angstrom": {"Si15": 1.506}}, {"atom": "Si7", "bonds_angstrom": {"N209": 1.697, "Si8": 2.317, "Si16": 2.341}, "bond_angles_degrees": [99.3, 117.7, 134.5]}]}, "near_atoms_in_HSE06_angstrom": {"start": {"H212": [0.43, 0.1, -1.4], "N209": [1.39, -0.13, -1.16], "Si15": [-0.31, 0.52, 1.72], "Si7": [1.69, -0.2, 0.72], "H210": [1.99, 0.61, -1.55], "H211": [1.63, -0.99, -1.63], "Si4": [-1.95, 1.59, 0.38], "O175": [-0.62, -2.54, -0.65], "O161": [-1.26, 2.24, -0.97], "O167": [-1.02, -1.1, -2.8], "Si128": [-0.42, -2.51, -2.26], "Si20": [-1.67, -0.94, 2.99], "O170": [0.5, 2.27, -2.89], "Si120": [-0.27, 3.22, -1.79], "Si23": [0.99, 1.86, 3.15], "Si16": [2.49, -2.2, 1.67], "O186": [1.17, -2.55, -2.54], "Si8": [3.38, 1.47, 0.6], "Si2": [-1.45, -3.59, 0.35], "O185": [3.51, 1.86, -1.04], "Si130": [-1.89, -0.26, -3.9], "Si140": [0.45, 1.66, -4.4], "O159": [1.52, 0.45, -4.63], "O146": [3.72, -1.89, -2.57], "Si116": [2.57, -2.75, -3.35], "Si24": [3.83, -0.9, 3.09], "O194": [2.35, -2.08, -4.8]}, "top, those over 0.1 Å from the start": {"H212": [0.0, 0.0, 0.0], "N209": [1.18, -0.18, -0.96], "Si7": [1.85, -0.24, 0.68], "H210": [1.36, 0.69, -1.45], "H211": [1.39, -0.95, -1.58], "O185": [3.6, 1.92, -1.04]}, "end, those over 0.1 Å from the start": {"H212": [0.08, -0.65, 0.99], "N209": [1.19, 0.09, -0.97], "Si15": [-0.54, 0.46, 1.79], "Si7": [1.97, -0.25, 0.49], "H210": [1.69, 0.58, -1.69], "H211": [0.24, -0.14, -1.23], "Si20": [-1.83, -0.97, 3.1], "Si23": [1.02, 1.73, 3.04], "Si8": [3.53, 1.47, 0.5], "O185": [3.73, 1.96, -1.08]}}, "other_routes_in_r²SCAN": ["Its top lies 0.25 eV over the given one's, and in it Si7–N209 doesn't change as named."], "run_times": ["r²SCAN relaxation in our DFT code (208 atoms): 37 s on 16 vCPUs (AMD EPYC).", "r²SCAN single point with a search for lower states in our DFT code, 5 runs (207 to 211 atoms): 97 to 325 s each on 16 vCPUs (AMD EPYC, AMD EPYC 9755).", "sketches of the reaction's routes from a model of springs: 4 s on 2 vCPUs (AMD EPYC).", "searches for saddles and their ends with a learned potential, and not DFT (211 atoms): 56 s on one shared H100.", "r²SCAN single point in our DFT code, 7 runs (211 atoms): 51 to 112 s each on 16 vCPUs (AMD EPYC, Intel Xeon, Intel Xeon 6975P-C).", "r²SCAN relaxation of a reaction's end in our DFT code, 15 runs (207 to 211 atoms): 104 to 663 s each on 16 vCPUs (AMD EPYC, AMD EPYC 9755, Intel Xeon, Intel Xeon 6975P-C).", "search of the reaction's routes with the learned potential PET-MAD (211 atoms): 923 s on 16 vCPUs (AMD EPYC).", "r²SCAN elastic band in our DFT code, 2 runs (211 atoms): 2,262 to 2,422 s each on 16 vCPUs (AMD EPYC).", "HSE06 relaxation in our DFT code (208 atoms): 221 s on 16 vCPUs (AMD EPYC).", "HSE06 single point with a search for lower states in our DFT code, 4 runs (208 to 211 atoms): 34 to 38 s each on one H100.", "HSE06 relaxation of a reaction's end in our DFT code (211 atoms): 782 s on 16 vCPUs (Intel Xeon).", "HSE06 relaxation of a reaction's end in our DFT code (211 atoms): 37 s on one H100.", "HSE06 elastic band in our DFT code (211 atoms): 203 s on one H100.", "HSE06 relaxation of a reaction's end in our DFT code (207 atoms): 22 s on one H200.", "HSE06 single point with a search for lower states in our DFT code (207 atoms): 30 s on one H200.", "HISS single point with a search for lower states in our DFT code, 3 runs (211 atoms): 45 to 51 s each on one H100.", "HISS single point with a search for lower states in our DFT code, 2 runs (207 to 208 atoms): 44 to 58 s each on one H200.", "RPBE single point with a search for lower states in our DFT code, 5 runs (207 to 211 atoms): 51 to 134 s each on 16 vCPUs (AMD EPYC, Intel Xeon).", "r²SCAN+rVV10 single point with a search for lower states in our DFT code, 5 runs (207 to 211 atoms): 75 to 464 s each on 16 vCPUs (AMD EPYC, Intel Xeon).", "LC-ωPBE single point with a search for lower states in our DFT code, 3 runs (211 atoms): 73 to 87 s each on one H100.", "LC-ωPBE single point with a search for lower states in our DFT code, 2 runs (207 to 208 atoms): 63 s each on one H200.", "r²SCAN displacements of hydrogen in our DFT code, 3 runs (211 atoms): 215 to 530 s each on 16 vCPUs (AMD EPYC, Intel Xeon)."]}